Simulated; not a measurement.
{"formula": "Eu5Si3O12F", "space_group": "P-1", "property": "relaxed structure and formation energy", "method": {"name": "r²SCAN", "program": "dft", "known_error": "On oxides and halides in our tests, it missed measured formation enthalpies by 0.07 eV per atom and volumes by 1% on average. Its competing phases and elements may have used any of our builds. Put on one zero, their energies agreed within 0.13 meV per atom in nine of ten, but about one magnetic run in fifty ended in another state."}, "notes": ["A learned potential took the relaxation's first steps, and DFT finished it. No distortion of lower symmetry was looked for, except any that an order of spins or orbitals brings, so the crystal may be unstable against one.", "The hull is built from a list of measured and predicted phases of these elements, in the same method. Most of those were relaxed by a learned potential and then loosely by DFT, which in a few left the potential's cell as it was.", "The states at the Fermi level are averaged over about 0.1 eV.", "A label such as Eu1 counts that element's sites, in the structure's order.", "r²SCAN can make the volume of a compound of divalent Eu 5% too small. It also binds trivalent Eu too weakly, by about 0.6 eV for each Eu atom beyond its usual error, in our test against measurement.", "r²SCAN can choose the wrong magnetic order in a metal."], "caution": "Some of these results are doubtful; see the notes after them.", "structure": {"cell": {"a": 7.055, "b": 9.547, "c": 9.601, "alpha": 119.79, "beta": 90.61, "gamma": 90.41}, "sites": [["Eu", "2i", 0.0005, 0.1528, 0.34], ["Eu", "2i", 0.236, 0.5057, 0.745], ["Eu", "2i", 0.2507, 0.7456, 0.2555], ["Eu", "2i", 0.2612, 0.253, 0.9882], ["Eu", "2i", 0.4997, 0.8359, 0.6906], ["Si", "2i", 0.2326, 0.8987, 0.0287], ["Si", "2i", 0.2582, 0.1321, 0.6049], ["Si", "2i", 0.2603, 0.4759, 0.3653], ["O", "2i", 0.0572, 0.2264, 0.633], ["O", "2i", 0.0584, 0.8447, 0.1032], ["O", "2i", 0.0943, 0.4414, 0.2327], ["O", "2i", 0.2231, 0.8136, 0.8343], ["O", "2i", 0.2284, 0.3742, 0.4593], ["O", "2i", 0.2305, 0.0961, 0.1187], ["O", "2i", 0.2582, 0.0139, 0.6809], ["O", "2i", 0.2704, 0.6689, 0.4897], ["O", "2i", 0.284, 0.0346, 0.4104], ["O", "2i", 0.4193, 0.2718, 0.696], ["O", "2i", 0.4283, 0.8522, 0.0869], ["O", "2i", 0.4512, 0.4002, 0.2591], ["F", "2i", 0.2525, 0.5104, 0.9957]], "relaxed_in": "r²SCAN", "before_relaxation": {"source": "a measured one from the Crystallography Open Database", "space_group": "P6_3/m", "cell": {"a": 9.548, "c": 7.042}, "sites": [["Eu", "4f", "1/3", "2/3", 0.0001], ["Eu", "6h", 0.2467, 0.0088, 0.25], ["Si", "6h", 0.0273, 0.6298, 0.25], ["O", "6h", 0.119, 0.526, 0.25], ["O", "6h", 0.485, 0.317, 0.25], ["O", "12i", 0.09, 0.75, 0.066], ["F", "2a", 0, 0, 0.25]]}}, "values": {"formation_energy_eV_per_atom": -3.407, "energy_above_hull_meV_per_atom": 0, "cohesive_energy_eV_per_atom": 6.26, "band_gap_eV": 0.0, "states_at_fermi_level_per_eV_per_atom": 1.17, "unenhanced_sommerfeld_coefficient_mJ_per_K2_per_mol_of_atoms": 2.76, "density_g_per_cm3": 6.24, "volume_Å3_per_atom": 13.36, "magnetic_order": "ferromagnetic", "kind_of_order_is_decided_in_this_method": false, "net_moment_μB_per_formula_unit": 32.0, "dimensions_of_bonding": 3, "is_polar": false, "nearest_neighbours_Å": {"Si–O": 1.62, "Eu–O": 2.35, "Eu–F": 2.39}, "neighbours": {"Eu1 and Eu5": "8 O at 2.35 to 2.72 Å [1 more O at 3.38 to 3.45 Å]", "Eu2 and Eu4": "6 O at 2.38 to 2.69 Å and 1 F at 2.39 to 2.42 Å [distorted EuO₆F pentagonal bipyramid; more O from 3.12 Å]", "Eu3": "1 F at 2.39 Å and 7 O at 2.39 to 3.00 Å [2 more O at 3.58 to 3.61 Å]", "Si1, Si2 and Si3": "4 O at 1.62 to 1.64 Å [SiO₄ tetrahedron, angles 104 to 115°]", "O1, O2, O4, O5, O6, O7, O8, O9, O11 and O12": "1 Si at 1.62 to 1.64 Å and 3 Eu at 2.35 to 2.72 Å", "O3": "1 Si at 1.63 Å and 3 Eu (1 at 2.38, 1 at 2.45 and 1 at 3.00 Å)", "O10": "1 Si at 1.62 Å and 2 Eu at 2.39 and 2.43 Å", "F": "3 Eu (2 at 2.39 and 1 at 2.42 Å)"}, "shortest_distances_of_other_pairs_Å": {"Eu–Si": 3.13, "Eu–Eu": 3.54, "Si–Si": 3.99}, "lowest_mixture_of_other_formulas": [{"formula": "Eu5Si3O13", "space_group": "P6_3/m", "share_of_atoms": 0.714, "formation_energy_eV_per_atom": -3.287, "structure_is_from": "the Materials Project"}, {"formula": "EuSiO3", "space_group": "C2/c", "share_of_atoms": 0.17, "formation_energy_eV_per_atom": -3.201, "structure_is_by_analogy": true}, {"formula": "Eu3F7", "space_group": "Pnma", "share_of_atoms": 0.068, "formation_energy_eV_per_atom": -4.212, "structure_is_by_analogy": true}, {"formula": "Eu2SiO4", "space_group": "P2_1/c", "share_of_atoms": 0.048, "formation_energy_eV_per_atom": -3.23, "structure_is_from": "the Materials Project"}], "energy_above_that_mixture_meV_per_atom": -75}, "measured": ["The calculation began from the structure of COD 1536543 (Wickleder et al., Zeitschrift für anorganische und allgemeine Chemie 628, 1602, 2002).", "Measured on Eu5Si3O12F (P63/m): volume 13.24 Å³/atom (diffraction)."], "notes_on_the_results": {"notes": ["The crystal's relaxation began in space group P6_3/m with 42 atoms in the primitive cell, and didn't keep that symmetry.", "Through its 6 to 8 O and 0 to 1 F, each Eu shares faces with 0 to 2 Eu, edges with 3 to 5 Eu and 1 to 2 Si, and corners with 2 to 7 Eu and 3 to 4 Si. Through their 4 O, Si1 and Si3 each share edges with 3 Eu, and corners with 6 Eu. Through its 4 O, Si2 shares edges with 2 Eu, and corners with 7 Eu.", "The formation energy is relative to distorted bcc Eu (antiferromagnetic in r²SCAN), diamond Si, O₂ molecules and F₂ molecules.", "Another structure of this formula, a measured one (COD 1536543) in space group P6_3/m, lies 1 meV per atom above the crystal, which counts as a tie, and has nearly the same volume.", "Its Eu has a moment of about 6 μB, which marks it as trivalent, or nearly so. The real trivalent ion has no moment in its ground state, since its orbital moment, which is left out here, cancels its spin. r²SCAN also puts its one empty majority-spin 4f level at or just above the Fermi level, which closes any real gap or makes it far too narrow.", "The magnetic order is undecided, since the lowest states are too close to rank with confidence.", "Any gap is under 0.05 eV. Its Fermi level lies less than 0.1 eV above a gap of about 0.4 eV, with 4 electrons between them for every 42 atoms, and less than 0.1 eV below a gap of about 3.2 eV, with 6 holes between them for every 42 atoms. r²SCAN puts europium's filled 4f states too high, which often closes a gap, and then makes its magnetic order unreliable. In that functional the crystal's electrons nearly fill whole bands, so the real one may well be a semiconductor."]}, "run_times": {"relaxation_and_ground_state": ["The learned potential PET-OMat, first guess at the structure, which DFT may not use (42 atoms): 11 s on 4 vCPUs (AMD EPYC).", "r²SCAN single point, 18 runs (42 atoms, spin-polarised): from 69 s (36 k-points, light settings) to 40 min (80 k-points, light settings) on 16 vCPUs (AMD EPYC), summing to 3.9 h.", "r²SCAN single point, 2 runs (42 atoms, 80 k-points, spin-polarised, light settings): 25 to 26 min each on 32 vCPUs (AMD EPYC).", "r²SCAN relaxation (42 atoms, 96 k-points, spin-polarised, 7 steps): 6.3 min on 16 vCPUs (AMD EPYC).", "r²SCAN single point, 66 runs (spin-polarised): from 28 s (42 atoms, 36 k-points, light settings) to 8.6 min (42 atoms, 288 k-points) on 16 vCPUs, summing to 2.2 h.", "r²SCAN single point, with its SCF unconverged, 2 runs (42 atoms, 80 k-points, spin-polarised, light settings): 10 to 11 min each on 16 vCPUs (AMD EPYC).", "r²SCAN relaxation, 7 runs (spin-polarised): from 88 s (42 atoms, 150 k-points, 2 steps) to 13 min (42 atoms, 96 k-points, 13 steps) on 16 vCPUs (AMD EPYC), summing to 48 min.", "r²SCAN single point with band energies, 3 runs (42 atoms, 175 k-points, spin-polarised): from 2.6 min (bands at 22 k-points) to 3.9 min (bands at 122 k-points) on 16 vCPUs (AMD EPYC), summing to 9.8 min.", "Together these used 146 vCPU-hours."]}}